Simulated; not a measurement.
{"formula": "Sc6Te2S", "space_group": "C2/m", "property": "band gap", "method": {"name": "HSE06, without phonons or spin–orbit coupling", "program": "dft", "known_error": "In our tests HSE06 closed several narrow gaps, of up to 0.3 eV, and an optical one of 0.75 eV. A zero can also be false where the real crystal has a lower symmetry."}, "notes": ["The calculation keeps the crystal's symmetry, so it could miss a gap that needs orbitals or charges to order, or atoms to pair."], "structure": {"cell": {"a": 11.464, "b": 3.805, "c": 9.116, "beta": 92.36}, "sites": [["Sc", "4i", 0.0506, 0, 0.2759], ["Sc", "4i", 0.3637, 0, 0.0516], ["Sc", "4i", 0.3646, 0, 0.4578], ["Te", "4i", 0.2486, 0, 0.7501], ["S", "2a", 0, 0, 0]], "relaxed_in": "r²SCAN", "starting_structure": "a guess, made by putting other elements into another crystal's structure, and relaxing or resizing it with learned potentials"}, "values": {"band_gap_eV": 0.0, "band_gap_with_spin_orbit_eV": null}, "ground_state": {"method": "r²SCAN", "program": "dft", "energy_above_hull_meV_per_atom": 2, "band_gap_eV": 0.0, "band_gap_with_spin_orbit_eV": 0.0, "magnetic_order": "none"}, "notes_on_the_results": {"notes": ["HSE06 with spin–orbit coupling wasn't run, since so plain a metal would have no gap with it either."]}, "run_times": {"this_property": ["HSE06 single point with band energies (9 atoms, 96 k-points, bands at 6 k-points): 40 min on 16 vCPUs (AMD EPYC)."]}}